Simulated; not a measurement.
{"formula": "C16H28Cl2N4NiO8", "space_group": "P-1", "property": "Bader charges", "method": {"name": "r²SCAN+rVV10, with Bader's analysis of the density", "program": "our DFT code", "known_error": "In our tests on over 100 crystals, our DFT code's and VASP's mean charges of an element differed by 0.01 e in the median, and by about 0.3 e at most, in perchlorates, where our DFT code's match a calculation with all the electrons."}, "notes": ["Sites are numbered by element in the order of the structure's list, and are given only where an element's atoms differ by 0.05 e or more.", "A Bader charge is not an oxidation state: in a salt it's usually smaller, and in an alloy it also counts how the atoms share the space.", "Our own script averages the atoms' charges, and gives any maximum of the density on a bond between two like atoms of a non-metal or metalloid to those atoms.", "The remaining notes are on the crystal's structure and ground state.", "In a crystal of molecules, the gap in r²SCAN+rVV10 was typically 35 to 45% narrower than by G₀W₀ in our tests."], "values": {"mean_charges_e": {"N": -1.25, "H": 0.07, "Ni": 1.01, "C": 0.25, "O": -1.06, "Cl": 3.3}, "charges_of_unlike_sites_e": {"H1": 0.05, "H2": 0.09, "H3": 0.13, "H4": 0.08, "H5": 0.07, "H6": 0.07, "H7": 0.02, "H8": 0.11, "H9": 0.14, "H10": 0.04, "H11": 0.04, "H12": 0.06, "H13": 0.02, "H14": 0.03, "C1": -0.04, "C2": 0.71, "C3": 0.3, "C4": -0.01, "C5": 0.71, "C6": 0.38, "C7": -0.04, "C8": -0.04}, "mean_basin_volumes_Å3": {"N": 11.8, "H": 6.1, "Ni": 12.0, "C": 8.2, "O": 17.4, "Cl": 5.5}}, "structure": {"cell": {"a": 6.68, "b": 8.779, "c": 9.732, "alpha": 99.14, "beta": 90.58, "gamma": 110.95}, "sites": [["N", "2i", 0.0123, 0.818, 0.8748], ["N", "2i", 0.1386, 0.9277, 0.1296], ["H", "2i", -0.1116, 0.3142, 0.4325], ["H", "2i", 0.0916, 1.0143, 0.6635], ["H", "2i", 0.0797, 0.4086, 0.0524], ["H", "2i", 0.1553, 0.428, 0.4041], ["H", "2i", 0.0573, 0.5622, 0.7009], ["H", "2i", 0.117, 0.1492, 0.4409], ["H", "2i", 0.1172, 0.8062, 0.3719], ["H", "2i", 0.1867, 0.6596, 0.896], ["H", "2i", 0.2109, 0.7224, 0.1563], ["H", "2i", 0.3112, 0.9867, 0.4719], ["H", "2i", 0.3931, 0.8692, 0.3359], ["H", "2i", 0.4162, 0.2367, 0.1808], ["H", "2i", 0.445, 0.8927, 0.7823], ["H", "2i", 0.5034, 0.7589, 0.6441], ["Ni", "1a", 0, 0, 0], ["C", "2i", -0.0041, 0.357, 0.3512], ["C", "2i", 0.0122, 0.2098, 0.2591], ["C", "2i", 0.0653, 0.7011, 0.9466], ["C", "2i", 0.0597, 0.0896, 0.3335], ["C", "2i", 0.1454, 0.7839, 0.0897], ["C", "2i", 0.2261, 0.0216, 0.2706], ["C", "2i", 0.2641, 0.9126, 0.3677], ["C", "2i", 0.437, 0.1612, 0.2547], ["O", "2i", 0.2565, 0.434, 0.8244], ["O", "2i", 0.3494, 0.2794, 0.6305], ["O", "2i", 0.3691, 0.2135, 0.8562], ["O", "2i", 0.3799, 0.5388, 0.199], ["Cl", "2i", 0.3989, 0.3473, 0.7786]], "relaxed_in": "r²SCAN+rVV10", "starting_structure": "a measured one from the Crystallography Open Database"}, "ground_state": {"method": "r²SCAN+rVV10", "program": "our DFT code", "energy_above_hull_meV_per_atom": 457, "magnetic_order": "none"}, "notes_on_the_results": {"notes": ["The basins leave out 3% of the cell, where the density is under 0.001 electrons per bohr³.", "The remaining notes are on the crystal's structure and ground state.", "Its volume ends 8% smaller than in the measured structure from which it began. The calculation leaves out thermal and zero-point expansion."]}, "run_times": {"this_property": ["Our DFT code, r²SCAN+rVV10 single point with Bader charges (59 atoms, 80 k-points): 37 s on 16 vCPUs (Intel Xeon)."]}}